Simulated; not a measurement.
{"formula": "NpCuPO", "space_group": "P4/nmm", "property": "Mössbauer parameters", "of": {"nucleus": "237Np"}, "method": {"name": "r²SCAN", "program": "dft", "known_error": "In our tests its isomer shifts missed 6 measured ones by 6 mm/s on average, of a range of 92."}, "notes": ["The parameters are for atoms at rest. They are calculated with harder PAW data than usual. Velocities are for the γ ray of 59.54 keV. The coupling is eQVzz, for the ground level's tabulated quadrupole moment Q of +3886 mb (Stone, IAEA, INDC(NDS)-0833, 2021).", "The isomer shift is against NpAl₂, from the density at the nucleus by a straight line that is fitted to the measured shifts of 6 sites. So few sites, of which only one is in a metal, make the known error itself unsure. The one of Np(VI) was missed by 16 mm/s when it was left out of the fit. We haven't compared this nucleus's calculated couplings with measured ones.", "Spin–orbit coupling is left out, which can move the gradients at and beside Np. In our tests it moved some heavy elements' by next to nothing, and Bi's in Bi₂Se₃ by over half.", "The gradients are those of the magnetic state, whose order, uneven filling of the orbitals or slight distortion can give a site a gradient or an asymmetry that the structure's symmetry forbids.", "The remaining notes are on the crystal's structure and ground state.", "A partly filled 5f shell has several states in r²SCAN, and a calculation can end in one that is up to 0.1 eV per atom above the lowest, with another gap and another ranking of the magnetic orders. In our tests, r²SCAN's volumes for metals with moments on uranium, plutonium or americium ran from 6% too small to 15% too large.", "The ground state's moments on neptunium are the spins alone, without the orbital moments that spin–orbit coupling brings. The real moments on neptunium, and their order, may be quite different, and in many such metals they vanish.", "DFT can miss strong correlation in the 5f bands of neptunium, so the real states at the Fermi level may be quite different.", "r²SCAN can give a metal moments that are too large, or that the real one lacks, and can choose the wrong order."], "caution": "The crystal's structure or ground state is in some doubt; see the notes after the results.", "values": {"sites": {"Np": {"isomer_shift_mm_per_s": 5, "quadrupole_coupling_mm_per_s": null}}}, "structure": {"origin_choice": 2, "cell": {"a": 3.797, "c": 8.231}, "sites": [["Np", "2c", 0.25, 0.25, 0.3397], ["Cu", "2a", 0.75, 0.25, 0], ["P", "2c", 0.25, 0.25, 0.8283], ["O", "2b", 0.75, 0.25, 0.5]], "relaxed_in": "r²SCAN", "starting_structure": "a measured one from the Crystallography Open Database"}, "ground_state": {"method": "r²SCAN", "program": "dft", "energy_above_hull_meV_per_atom": 0, "magnetic_order": "antiferromagnetic"}, "notes_on_the_results": {"notes": ["At Np the calculation gives a quadrupole coupling eQVzz of +8.45 mm/s, from Vzz = +4.32 along c and η = 0.66, with Vzz in 10²¹ V/m².", "No quadrupole coupling is given as a value, since the f shell may be partly filled, and this calculation can't be relied on for which of its orbitals are filled.", "No hyperfine field is given, since at Np it usually comes mostly from the 5f electrons' orbital moment, which needs spin–orbit coupling.", "The remaining notes are on the crystal's structure and ground state.", "A distortion to a lower symmetry strains the crystal by up to 0.4% and shifts atoms by up to 0.02 Å, which is averaged out in the structure that is given.", "The ground state's bands, in r²SCAN, touch or overlap only slightly, and that functional can close a real gap."]}, "run_times": {"this_property": ["r²SCAN single point with electric field gradients, 2 runs (16 atoms, spin-polarised, 800 eV cutoff): 4.9 min (400 k-points) and 14 min (780 k-points) on 16 vCPUs (AMD EPYC)."]}}